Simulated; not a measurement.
{"formula": "Mg4HfIn7", "space_group": "P-3m1", "property": "optical response and colour of a metal", "method": {"name": "r²SCAN", "program": "dft", "known_error": "In our tests on 21 metals, its reflectance near 633 nm missed the measured one by 4 percentage points in the median, but by 19 to 28 in copper, TiN and AuAl₂, and in an earlier test by 38 in VN."}, "notes": ["The spectrum is that of independent particles, without local fields or spin–orbit coupling. The free electrons' damping isn't calculated, but taken as 0.1 eV. The transitions between bands are smeared by 0.1 eV, and their lifetimes, which would smooth peaks and dips, are left out.", "A reflectance is a flat surface's at normal incidence, and the colour is that of its mirror reflection in daylight. They and ε are means over polarisations. The film is free-standing and has that mean ε, and the sunlight is AM1.5G. The sphere is far smaller than the wavelength, and a value for a range is a mean over photon energy.", "The lowest plasmon is taken as the first energy at which ε₁ rises through zero with an ε₂ under 2, or under 5 if that zero is sharp. The strongest peak of energy loss can lie far higher. Over 8 eV ε₁ often grazes zero, so the plasmon can be many eV wide, and another zero could have counted. Its energy hasn't been tested against measurement."], "structure": {"cell": {"a": 3.326, "c": 29.22}, "sites": [["Mg", "2d", "1/3", "2/3", 0.1651], ["Mg", "2d", "1/3", "2/3", 0.4181], ["Hf", "1a", 0, 0, 0], ["In", "1b", 0, 0, 0.5], ["In", "2c", 0, 0, 0.2487], ["In", "2d", "1/3", "2/3", 0.6655], ["In", "2d", "1/3", "2/3", 0.9164]], "relaxed_in": "r²SCAN", "starting_structure": "a calculated one from the Alexandria database"}, "values": {"unscreened_plasma_energy_of_free_electrons_eV": 5.91, "least_unscreened_plasma_energy_over_polarisations_eV": 2.91, "polarisation_of_plasmon_and_onset": "across c", "lowest_plasmon_eV": 11.89, "interband_onset_eV": null, "reflectance_percent": {"450 nm": 82, "550 nm": 82, "633 nm": 79, "650 nm": 79}, "permittivity_at_633_nm": {"ε1": -29, "ε2": 32}, "interband_ε2": {"0.5 eV": 77, "0.75 eV": 107, "1 eV": 90, "1.25 eV": 71, "1.5 eV": 46, "2 eV": 30, "3 eV": 8.3, "5 eV": 1.9}, "plasmonic_quality_−ε1/ε2_at_633_nm": 0.92, "colour_CIELAB": {"L*": 92, "a*": -1, "b*": -1, "C*": 1}, "sunlight_absorbed_by_an_opaque_piece_percent": 19, "daylight_through_a_10_nm_film_percent": 12, "width_of_hyperbolic_range_eV": 0.13, "absorption_of_a_small_sphere_in_water_um2_per_um3": {"400 to 700 nm": 6.4, "700 to 1350 nm": 1.9}, "mean_interband_ε2_from_800_to_2500_nm": 81}, "ground_state": {"method": "r²SCAN", "program": "dft", "energy_above_hull_meV_per_atom": 78, "magnetic_order": "none"}, "notes_on_the_results": {"notes": ["The free electrons' plasma energy is 5.91 eV (6.9 across c and 2.9 along c). The plasmon is given for light polarised across c, where the crystal conducts best. With the transitions between bands, the lowest plasmon lies at 11.89 eV, where that polarisation's ε₁ rises through zero and ε₂, with the free electrons' part, is 0.13.", "Up to 8 eV, the mean ε₂ of the transitions between bands has a local peak of 107 at 0.8 eV. For light polarised across c, the ε₂ of the transitions between bands is already over 1 at 0.3 eV, the lowest energy that is looked at, so no onset is given. A clear window, in which it stays under 1 just above the plasmon, is looked for only where the plasmon lies under 5 eV.", "At 633 nm, depending on the polarisation, it reflects 82% across c and 73% along c, a contrast of 9 points.", "The absorption of a small sphere of it in water has no strong, clear peak between 0.5 and 5 eV, but rises to 116 μm² per μm³ by 5 eV. The sphere's plasmon needs ε₁ near −3.5 and a small ε₂.", "From 0.42 eV to 0.55 eV the crystal is hyperbolic: ε₁ is negative for one polarisation and positive for another, and in both larger in size than ε₂. The loss matters least at 0.48 eV, where ε is −177 + 120i across c and 95 + 80i along c. Its lower end is set by the positive ε₁, and just beyond it ε is 73 + 74i along c. Its upper end is set by the positive ε₁, and just beyond it ε is 106 + 108i along c."]}, "run_times": {"this_property": ["r²SCAN single point with independent-particle optics (12 atoms, 338 k-points, 169 bands, k·p interpolation between the k-points): 3.1 min on 4 vCPUs (AMD EPYC)."]}}